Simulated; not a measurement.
{"film": "amorphous In–Ga oxide (In:Ga = 2:1)", "defect": "one H in an oxygen vacancy", "method": "Plane-wave PAW DFT in VASP 6.6.1, with the potentials In_d, Ga_d_GW, Zn, O and H, at 450 eV, in a periodic amorphous cell of about 72 metal atoms, made self-consistent at the one k-point (¼, ¼, ¼). Each run begins with a rough one in PBEsol, which in a charged cell gives a BRMIX warning, as it starts from neutral atoms. Every run is a single point at a structure that r²SCAN relaxed in our DFT code, in a cell that a learned potential had quenched. A defect's structure is a minimum from a search about one site. It needn't be the lowest there, nor its charge the stable one. The cell has one defect for about 100 O, and a uniform background cancels any charge. Its O are matched to the perfect film's by the least movement, which also names any vacant site, and a distance from the defect is from the nearest of that site and its H. r²SCAN and LAK are meta-GGAs, and HSE06 is a screened hybrid. A shift is a core electron's binding energy, as XPS sees it, less its element's mean in the perfect cell. An initial-state shift has no hole, and is that of the depth of r²SCAN's 1s level, for the metals too. A shift with the hole comes from the cost in total energy of taking an electron from one atom's O 1s, In 3d, Ga 2p or Zn 2p shell and out of the cell, while the valence electrons relax, without spin, and the atoms and the other core electrons are held. That cost less the 1s level's depth is set against its mean over eight O, or two atoms of that metal, drawn at random from the perfect cell, and the difference is added to the initial-state shift. A defect's cell is aligned with the perfect one on the levels of the half of the atoms that lie furthest from the defect. The atoms described are any hydroxyl's O, the nearest metal to any H on metal and, where electrons are trapped, the nearby metal or pair of metals whose spheres gain most s electrons in r²SCAN. Beside an H, those must also match the metals that hold the electrons in our DFT code. If that leaves no O or no metal, the most changed one is added, which is that within 4 Å whose 1s level the defect moves most, up or down. In, Ga and Zn count as bonded to O within 2.65, 2.35 and 2.5 Å, and to H within 2.45, 2.2 and 2.25, and H to O within 1.3.", "film's_making": "The film is modelled by 8 cubic, periodic and stoichiometric cells of 180 atoms, with no surface and no hydrogen of their own. A learned potential cooled each from a melt, at 10 K/ps from 1,900 to 700 K, at no pressure. r²SCAN relaxed the cells to zero pressure, though a cube keeps a shear stress of about 1 GPa, and aged them: it put a vacancy (neutral, and +2) or a proton at each O, or a hydride beside each metal atom, relaxed, undid that and relaxed again, and kept any form that was over 0.04 eV lower with no O–O or metal–metal bond. A wider search can still find lower ones. A sputtered or ALD film isn't made so, and its structure may differ.", "known_errors": "An initial-state shift can have the wrong sign beside a defect: in our first 450 or so defects, r²SCAN's hole added 0.4 to 1.0 eV at a hydroxyl, and took 0.3 to 1.0 eV from a metal with trapped electrons, 0.2 ± 0.1 from a hydride's metal and 0.1 ± 0.2 from an O beside a vacancy. Beside a charged defect that was alone, with no free carriers, the shifts would be roughly 0.2 eV higher for each positive charge and lower for each negative one, which can be 100% of them, and that isn't added. The few drawn atoms leave the zero of the shifts with a hole unsure by about 0.04 eV, or 8% of a shift of 0.5 eV. In five defects' cells, a cutoff of 600 eV or four k-points moved r²SCAN's shifts by at most 0.01 eV, or 2% of their mean size. Between gases, such shifts were within about 5% of those of PySCF with all electrons, though each metal had only two or three gases. No larger cell was tried, and no second code has repeated a film.", "lab_check": "Against hydroxyls' measured O 1s shifts in eight crystalline hydroxides and oxyhydroxides, r²SCAN's were 14% (0.16 eV) off on average, mostly too small, which passes our bar of 25%. LAK's and HSE06's were 12% off. In amorphous InGaZnO₄, ZnGa₂O₄ and ZnAl₂O₄, seven separations of O 1s from a metal's line, less the same in that metal's own oxide, were 92% (0.23 eV) off in r²SCAN, which misses that bar, though the sources themselves scatter by 0.1 to 0.3 eV. The shifts of metal–metal bonds in GaSe and InSe had the right sign and were 33% too small, but are too few for a test. No shift at a vacancy or a hydride was checked.", "series": "XPS shifts: single H atoms in oxygen vacancies in amorphous In–Ga oxide (In:Ga = 2:1)", "cell": {"name": "cell 1, site 134, from a later search", "atoms_with_no_defect": "In48 Ga24 O108", "side_Å": 13.25, "film's_density_g/cm³": 6.44}, "charge": "−1", "hydrogen_is": "H on metal", "metals_about_the_vacant_site_in_the_perfect_film": "In3Ga", "atoms_within_4_Å_of_the_defect_or_described_below,_by_their_numbers_in_this_cell,_xyz_in_Å": "the vacant site: -0.08 1.66 -0.52; H 179: 0.00 0.00 0.00; Ga 64: -0.49 -1.59 0.15; In 47: 0.95 2.01 -2.06; O 143: 0.77 2.58 1.04; Ga 65: -1.12 2.68 0.95; In 0: 1.67 0.62 1.05; In 44: -1.74 1.09 -1.75; O 169: -2.14 -0.80 -0.61; O 120: 1.17 -1.60 1.33; O 81: -2.59 1.74 0.17; O 130: 2.47 1.06 -0.85; O 144: 0.35 0.41 2.70; O 89: 0.59 -2.52 -1.16; O 85: 0.14 0.10 -2.92; O 132: -1.05 4.42 0.20; In 12: 2.01 4.03 0.25; Ga 68: 0.96 -1.51 -2.74; O 92: 1.82 4.07 -1.80; O 117: -2.37 3.13 -2.58; O 146: -1.45 -2.95 1.03; Ga 51: -3.40 -0.09 0.69; Ga 55: -1.82 4.51 -1.47; Ga 63: 0.78 -1.29 3.20; O 109: -1.64 2.71 2.67; O 174: 0.24 2.67 -4.12; In 22: 2.32 -3.06 0.24", "about_this_form": ["This form is a minimum in r²SCAN, but not in HSE06. Relaxing it in HSE06 in our DFT code led to another structure, with a move of 0.6 Å and a formation energy about 0.1 eV lower. All values here, HSE06's included, are at r²SCAN's structure.", "A wider search in r²SCAN has since found a lower form at this site and charge.", "In r²SCAN this form's highest filled level lies over the conduction edge or within 0.3 eV of it, so in a larger cell the band may take its electrons.", "Its H is bonded as at charge +1, and metals nearby trap the two further electrons. Except in Ga-rich films with no In, such forms nearly always lie over their site's form at +1 in HSE06, even with the Fermi level at the conduction edge."], "atoms": [{"line": "O 1s of atom 143", "is": "the most changed O within 4 Å", "neighbours_(and_how_many_O_each_metal_has)": "Ga at 1.90 Å (4 O), In at 2.06 Å (4 O), In at 2.16 Å (5 O)", "from_the_defect_Å": 2.0, "in_the_perfect_film": "In at 2.04 Å (4 O), Ga at 2.04 Å (5 O), In at 2.16 Å (6 O)", "moved_from_there_Å": 0.62, "initial-state_shift_in_r²SCAN_eV": 0.35, "of_which_the_change_from_the_perfect_film_eV": 0.6, "shift_with_the_hole_eV": {"r²SCAN": 0.16, "LAK": 0.12, "HSE06": 0.13}}, {"line": "Ga 2p of atom 64", "is": "the nearest metal to an H on metal", "neighbours": "O at 1.88, 1.94, 1.98 and 2.04 Å; H at 1.67 Å; nearest metal In at 3.17 Å", "from_the_defect_Å": 1.67, "in_the_perfect_film": "O at 1.81, 1.83, 1.88 and 1.91 Å; nearest metal In at 3.06 Å", "moved_from_there_Å": 0.31, "initial-state_shift_in_r²SCAN_eV": 0.2, "of_which_the_change_from_the_perfect_film_eV": -0.06, "shift_with_the_hole_eV": {"r²SCAN": -0.02, "LAK": -0.02, "HSE06": -0.06}}, {"line": "In 3d of atom 47", "is": "a metal with a share of the trapped electrons", "neighbours": "O at 2.16, 2.25, 2.25 and 2.27 Å; nearest metal In at 2.86 Å", "from_the_defect_Å": 1.89, "in_the_perfect_film": "O at 2.10, 2.19, 2.19, 2.20, 2.20 and 2.47 Å; nearest metal Ga at 3.09 Å", "moved_from_there_Å": 0.38, "s_electrons_gained_in_r²SCAN": 0.16, "initial-state_shift_in_r²SCAN_eV": 0.43, "of_which_the_change_from_the_perfect_film_eV": -0.06, "shift_with_the_hole_eV": {"r²SCAN": -0.38, "LAK": -0.4, "HSE06": -0.45}}, {"line": "In 3d of atom 44", "is": "a metal with a share of the trapped electrons", "neighbours": "O at 2.07, 2.19, 2.25, 2.29 and 2.43 Å; nearest metal In at 2.86 Å", "from_the_defect_Å": 2.15, "in_the_perfect_film": "O at 2.06, 2.14, 2.17, 2.18, 2.19 and 2.37 Å; nearest metal Ga at 3.05 Å", "moved_from_there_Å": 0.14, "s_electrons_gained_in_r²SCAN": 0.08, "initial-state_shift_in_r²SCAN_eV": 0.14, "of_which_the_change_from_the_perfect_film_eV": 0.4, "shift_with_the_hole_eV": {"r²SCAN": -0.56, "LAK": -0.62, "HSE06": -0.65}}], "other_atoms_within_4_Å": {"columns": "the atom (and its neighbours), its distance from the defect in Å, its initial-state shift in r²SCAN, and the change in that from the perfect film, in eV", "rows": ["Ga 65 (4 O, was 5 O) 2.07 0.37 0.44", "In 0 (5 O and 1 H, was 6 O) 2.07 0.12 -0.10", "O 169 (In2Ga2, was InGa2) 2.36 0.05 -0.10", "O 120 (In2Ga2) 2.39 -0.12 -0.52", "O 81 (In2Ga2) 2.60 0.58 0.52", "O 130 (In3) 2.64 -0.02 -0.13", "O 144 (In2Ga) 2.75 -0.26 -0.14", "O 89 (In2Ga2) 2.84 0.65 -0.24", "O 85 (In3Ga) 2.87 -0.01 -0.39", "O 132 (InGa2) 3.01 0.77 0.23", "In 12 (4 O) 3.25 0.56 0.26", "Ga 68 (4 O) 3.27 -0.18 -0.29", "O 92 (In3Ga, was In2Ga) 3.33 0.56 -0.11", "O 117 (In3Ga, was In2Ga) 3.42 -0.25 0.12", "O 146 (In2Ga2) 3.44 -0.07 -0.10", "Ga 51 (5 O) 3.47 -0.02 0.18", "Ga 55 (4 O) 3.48 0.18 0.10", "Ga 63 (5 O) 3.54 -0.40 -0.18", "O 109 (In2Ga) 3.71 -0.40 0.19", "O 174 (In3Ga) 3.75 0.15 -0.18", "In 22 (6 O) 3.84 0.02 -0.14"]}, "initial-state_shifts_in_r²SCAN_of_the_cell's_107_O": {"mean_change_from_the_perfect_film_of_the_14_within_4_Å_eV": -0.02, "greatest_eV": {"here": 0.78, "at_the_same_sites_in_the_perfect_film": 1.0}, "number_over_+0.8_eV": {"here": 0, "at_the_same_sites_in_the_perfect_film": 2}}, "rough_addition_to_the_shifts_beside_the_defect_if_it_were_alone,_with_no_background_or_free_carriers,_as_a_point_charge_in_the_film's_calculated_static_permittivity_eV": -0.17, "mean_seconds_for_one_hole_on_16_vCPUs,_with_the_last_two_starting_from_r²SCAN's_orbitals": {"the start in PBEsol": 288, "r²SCAN": 440, "LAK": 568, "HSE06": 2675}, "run_times": ["r²SCAN ground state, with core levels and field gradients, in VASP, 2 runs (180 atoms): 744 to 1,201 s each on 16 vCPUs (AMD EPYC, Intel Xeon).", "single points with a core hole in r²SCAN, then LAK, then HSE06, in VASP, 4 runs (180 atoms): 3,434 to 4,408 s each on 16 vCPUs (AMD EPYC, Intel Xeon).", "LAK ground state, with core levels and field gradients, in VASP (180 atoms): 748 s on 16 vCPUs (Intel Xeon).", "HSE06 ground state, with core levels and field gradients, in VASP (180 atoms): 2,933 s on 16 vCPUs (AMD EPYC)."]}